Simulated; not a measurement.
{"formula": "K2SrThS4", "space_group": "P2/m", "property": "band gap", "method": {"name": "HSE06, without phonons or spin–orbit coupling, but for the values that name the coupling", "program": "dft", "known_error": "In our tests on 150 semiconductors to which it gave 1 to 4 eV, HSE06 missed the measured gap by 0.3 eV on average, and was up to about 1 eV too narrow in ionic ones."}, "notes": ["The change that spin–orbit coupling makes to the gap is from HSE06 made self-consistent with it.", "Coordinates of k are in the reciprocal axes of the conventional cell."], "values": {"band_gap_eV": 3.24, "gap_type": "indirect, but nearly direct", "valence_top_at": "zone-boundary point k = (0.5, 0, −0.5)", "conduction_bottom_at": "Γ", "least_direct_gap_eV": 3.26, "least_direct_gap_at": "Γ", "band_gap_with_spin_orbit_eV": 3.24, "gap_type_with_spin_orbit": "direct, or nearly so", "least_direct_gap_with_spin_orbit_eV": 3.24}, "structure": {"cell": {"a": 7.362, "b": 4.252, "c": 7.654, "beta": 108.5}, "sites": [["K", "1a", 0, 0, 0], ["K", "1e", 0.5, 0.5, 0], ["Sr", "1f", 0, 0.5, 0.5], ["Th", "1g", 0.5, 0, 0.5], ["S", "2m", 0.2585, 0, 0.712], ["S", "2n", 0.279, 0.5, 0.2897]], "relaxed_in": "r²SCAN+rVV10", "starting_structure": "a calculated one from the Alexandria database"}, "ground_state": {"method": "r²SCAN+rVV10", "program": "dft", "energy_above_hull_meV_per_atom": 10, "band_gap_eV": 2.72, "band_gap_with_spin_orbit_eV": 2.71, "magnetic_order": "none"}, "run_times": {"this_property": ["HSE06 single point with band energies (8 atoms, 48 k-points, bands at 6 k-points): 8 s on 16 vCPUs (AMD EPYC).", "HSE06 single point (8 atoms, 16 k-points): 7 s on 16 vCPUs (AMD EPYC).", "HSE06+SOC single point (8 atoms, 16 k-points): 31 s on 16 vCPUs (AMD EPYC).", "Together these used 12 vCPU-minutes."]}}